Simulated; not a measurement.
{"formula": "BaMg3GeN4", "space_group": "Cm", "property": "lattice thermal conductivity", "of": {"temperature_K": 600}, "method": {"name": "the phonons' Boltzmann equation with three-phonon, four-phonon and isotope scattering, and wave-like tunnelling between branches, on forces from r²SCAN", "program": "The DFT code, phono3py 4.13 and FourPhonon 1.3, with our own scripts for the force constants", "known_error": "In our test of r²SCAN near 300 K on 44 crystals that are bonded in three dimensions, it lay typically 13% above single crystals' measured values and 50% above polycrystals', and one in ten was off by a factor of 2."}, "notes": ["The crystal is taken as perfectly ordered, and any mixing of its elements on one kind of site, as in a solid solution, would usually lower the conductivity, and greatly if their masses differ widely.", "The conductivity is a mean over directions, for the perfect lattice as it is at 0 K, whether or not that survives to this temperature.", "The force constants were fitted to the forces in 158 randomly displaced supercells, with Born charges found by perturbation theory with r²SCAN.", "The strongest bonds set the cubic forces' share, which says little of a loosely held atom.", "The carriers' medians are weighted by the heat that each mode carries, and that of the free path needn't be the product of the other two. These medians follow whichever modes still carry the heat, so more scattering can raise them.", "Branches are counted from the lowest at each wavevector.", "The phonons' mesh has 1,050 wavevectors, and a listed mode's share of the heat is that of all its equivalent wavevectors together. The modes nearest Γ also stand for the longer waves that the mesh misses, so their shares, and those of the lowest frequencies, depend on the mesh.", "Tunnelling between branches is in the conductivity, and is left out of the shares of the heat and of the medians.", "Wavevectors q are in the reciprocal axes of the conventional cell.", "The remaining notes are on the crystal's structure and ground state.", "The gap in r²SCAN is typically 20 to 30% too narrow, by our tests."], "structure": {"cell": {"a": 11.927, "b": 3.425, "c": 8.448, "beta": 134.58}, "sites": [["Ba", "2a", 0, 0, 0], ["Mg", "2a", 0.1858, 0, 0.5604], ["Mg", "2a", 0.3807, 0, 0.202], ["Mg", "2a", 0.6517, 0, 0.8329], ["Ge", "2a", 0.8116, 0, 0.4483], ["N", "2a", 0.259, 0, 0.8624], ["N", "2a", 0.4059, 0, 0.6244], ["N", "2a", 0.6205, 0, 0.3739], ["N", "2a", 0.7862, 0, 0.2087]], "relaxed_in": "r²SCAN", "starting_structure": "a calculated one, made by putting other elements into a structure from the Materials Project or the Crystallography Open Database and relaxing it with the learned potential PET-OMat"}, "values": {"conductivity_W_per_m_K": 3.4, "conductivity_by_axis_W_per_m_K": {"a": 2.9, "b": 4.8, "c": 2.8}, "principal_conductivities_W_per_m_K": [2.5, 3.0, 4.8], "isotopically_pure_conductivity_W_per_m_K": 3.4, "conductivity_in_100_nm_grains_W_per_m_K": 2.7, "conductivity_by_axis_within_one_100_nm_grain_W_per_m_K": {"a": 2.1, "b": 4.0, "c": 2.1}, "frequency_below_which_heat_is_carried_in_100_nm_grains_cm-1": {"50%": 100, "90%": 366}, "percent_of_heat_by_the_lowest_three_branches_in_100_nm_grains": 54, "lattice_thermal_diffusivity_mm2_per_s": 1.2, "isochoric_heat_capacity_MJ_per_m3_K": 2.81, "heat_carriers": {"median_free_path_nm": 17, "median_speed_km_per_s": 3.0, "median_lifetime_ps": 5.8, "percent_of_heat_capacity_that_carries_half_the_heat": 0.68}, "frequency_below_which_heat_is_carried_cm-1": {"50%": 64, "90%": 324}, "percent_of_heat_by_frequency_cm-1": {"0 to 50": 33, "50 to 100": 29, "100 to 150": 10, "150 to 200": 7, "200 to 250": 4, "250 to 300": 4, "300 to 350": 5, "350 to 400": 2, "400 to 450": 2, "over 450": 4}, "percent_of_heat_by_branch": {"1": 20, "2": 23, "3": 22, "4": 4, "5": 5, "6": 3, "7 to 27": 23}, "modes_that_carry_the_most_heat": [{"branch": 3, "at": "q = (1/5, 1/15, −1/7)", "equivalent_wavevectors": 4, "frequency_cm-1": 60, "speed_km_per_s": 5.8, "lifetime_ps": 14, "percent_of_heat": 3.0}, {"branch": 3, "at": "q = (0, 1/15, 0)", "equivalent_wavevectors": 2, "frequency_cm-1": 44, "speed_km_per_s": 6.4, "lifetime_ps": 19, "percent_of_heat": 2.9}, {"branch": 2, "at": "q = (1/5, 0, −1/7)", "equivalent_wavevectors": 2, "frequency_cm-1": 26, "speed_km_per_s": 4.0, "lifetime_ps": 53, "percent_of_heat": 2.9}, {"branch": 3, "at": "q = (1/5, 0, −1/7)", "equivalent_wavevectors": 2, "frequency_cm-1": 40, "speed_km_per_s": 6.4, "lifetime_ps": 21, "percent_of_heat": 2.9}, {"branch": 2, "at": "q = (0, 1/15, 0)", "equivalent_wavevectors": 2, "frequency_cm-1": 28, "speed_km_per_s": 4.2, "lifetime_ps": 35, "percent_of_heat": 2.3}, {"branch": 3, "at": "q = (1/5, 0, 0)", "equivalent_wavevectors": 2, "frequency_cm-1": 51, "speed_km_per_s": 6.0, "lifetime_ps": 14, "percent_of_heat": 2.1}, {"branch": 2, "at": "q = (1/5, 1/15, 0)", "equivalent_wavevectors": 4, "frequency_cm-1": 39, "speed_km_per_s": 3.6, "lifetime_ps": 22, "percent_of_heat": 1.9}, {"branch": 1, "at": "q = (1/5, 1/15, −1/7)", "equivalent_wavevectors": 4, "frequency_cm-1": 33, "speed_km_per_s": 3.6, "lifetime_ps": 22, "percent_of_heat": 1.8}], "heat_capacity_weighted_anharmonic_linewidth_percent_of_frequency": 3.2, "cubic_forces_at_classical_thermal_displacements_percent_of_harmonic": 22, "four_phonon_percent_of_heat_carrying_phonons_scattering": 10, "tunnelling_percent_of_conductivity": 12}, "ground_state": {"method": "r²SCAN", "program": "dft", "energy_above_hull_meV_per_atom": 17, "magnetic_order": "none"}, "notes_on_the_results": {"notes": ["The direction of the lowest principal value lies 14° from the normal to a and b.", "The conductivity would be 11% higher without four-phonon scattering, and 1% lower in the relaxation-time approximation.", "Our own correction for the longest sound waves, which phono3py's mesh samples poorly, gives 13% of the conductivity.", "The grains' walls are taken to scatter every phonon. The conductivity in grains includes 0.41 W/(m K) of tunnelling, which was calculated again with the walls' scattering added to the modes' widths. The values by axis within one grain include tunnelling.", "Tunnelling isn't calculated again for the mean values without four-phonon scattering and with one isotope of each element, but is held at 0.40 W/(m K).", "By the fitted force constants, the lowest optical mode at Γ is 90 cm⁻¹, moving the atoms mostly along b, with 59% of its kinetic energy on Ba, 18% on Ge, 12% on Mg and 10% on N; and the lowest mode of the waves that double the cell, at q = (0, 0, 1/2), is 63 cm⁻¹, moving the atoms mostly along b, with 96% of its kinetic energy on Ba. A mode can be low because its atoms are heavy, so these shares needn't show which atom is held most loosely.", "A separate calculation of its harmonic spectrum, by frozen waves, found no imaginary mode at its own wavevectors."]}, "run_times": {"this_property": ["Drawing of randomly displaced supercells: 1 s on 4 vCPUs (AMD EPYC).", "r²SCAN single point, 160 runs: from 5 s (27 atoms, 2×2×2 k-mesh) to 29 s (45 atoms, 8 k-points) on 4 vCPUs (AMD EPYC), summing to 32 min.", "r²SCAN single point, 2 runs (45 atoms, 12 k-points): 7 to 9 s each on 16 vCPUs (AMD EPYC).", "r²SCAN DFPT permittivity and Born charges with their ground state (9 atoms, 144 k-points, further k-points of its own for the field's response): 31 s on 16 vCPUs (AMD EPYC).", "phono3py and FourPhonon, phonon Boltzmann transport with three-phonon scattering and randomly sampled four-phonon processes, after a fit of force constants to given forces (9 atoms, 1,050 three-phonon q-points): 5.6 min on 16 vCPUs (AMD EPYC).", "Together these used 3.8 vCPU-hours."]}}